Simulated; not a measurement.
{"formula": "Sr2LaBiO6", "space_group": "P2_1/c", "property": "refractive index and optical absorption", "method": {"name": "r²SCAN by independent particles, moved to HSE06's gap, without excitons, local fields, phonons or spin–orbit coupling", "program": "dft", "known_error": "In our tests on 54 crystals with direct gaps over 1.2 eV, it missed the refractive index measured below the gap by 3% on average, while Abbe numbers were about a quarter too high, and absorption near the edge was often only half the measured."}, "notes": ["If p, d or f levels of Bi form a band edge, spin–orbit coupling mixes them, which can brighten a weak or forbidden transition, though not one that parity forbids, and can shrink the spread between polarisations. r²SCAN misplaces the f levels of La, so the transitions from or to them are unreliable.", "The onsets share the error of HSE06's gap. In our tests on 150 semiconductors to which it gave 1 to 4 eV, HSE06 missed the measured gap by 0.3 eV on average, and was up to about 1 eV too narrow in ionic ones.", "The remaining notes are on the crystal's structure and ground state.", "The gap in r²SCAN is typically 20 to 30% too narrow, by our tests."], "caution": "The crystal's structure or ground state is in some doubt; see the notes after the results.", "values": {"refractive_index_at_long_wavelengths": 1.99, "electronic_permittivity": 3.95, "refractive_index_at_589_nm": 2.04, "refractive_index_at_589_nm_by_polarisation": {"nearly perpendicular to the ab plane": 2.03, "at 5° from a": 2.05, "along b": 2.05}, "birefringence_at_long_wavelengths": 0.021, "birefringence_at_589_nm": 0.023, "abbe_number": 24, "onset_of_direct_absorption_at_1_per_μm_eV": 4.04, "onset_above_band_gap_eV": 0.54, "onset_of_direct_absorption_at_10_per_μm_eV": 4.3, "direct_absorption_at_589_nm_per_μm": 0, "efficiency_of_an_ideal_solar_cell_0.5_μm_thick_by_direct_absorption_percent": 0.0}, "structure": {"cell": {"a": 5.987, "b": 6.183, "c": 10.443, "beta": 124.69}, "sites": [["Sr", "4e", 0.2626, 0.0492, 0.7485], ["La", "2a", 0, 0, 0], ["Bi", "2d", 0.5, 0, 0.5], ["O", "4e", 0.1605, 0.0466, 0.2674], ["O", "4e", 0.2679, 0.6881, 0.0521], ["O", "4e", 0.3796, 0.2183, 0.062]], "relaxed_in": "r²SCAN", "starting_structure": "a calculated one from the Materials Project"}, "ground_state": {"method": "r²SCAN", "program": "dft", "energy_above_hull_meV_per_atom": 0, "magnetic_order": "none"}, "notes_on_the_results": {"notes": ["Every transition is moved up by 1.07 eV, which makes the least direct gap 3.87 eV, as in HSE06. The band gap in HSE06 is 3.49 eV, and without phonons nothing is absorbed between the two.", "The transition across r²SCAN's least direct gap, at Γ, is forbidden or nearly so: its Kane energy 2|p|²/m is under 0.01 eV. The first transition at that point whose mean Kane energy is 1 eV or more lies 0.60 eV higher.", "Some polarisation reaches 1 per μm at 4.00 eV, and at 4.09 eV all of them do, a spread of 0.09 eV.", "Up to 11 eV, the mean ε₂, smoothed, has peaks of 4.1 at 4.8 eV and 7.1 at 7.9 eV.", "The remaining notes are on the crystal's structure and ground state.", "Learned potentials relaxed some other structures of this formula and put them higher, and DFT didn't calculate them, so one may still be lower."]}, "run_times": {"this_property": ["HSE06 single point with band energies (20 atoms, 36 k-points, bands at 3 k-points): 2.2 min on 16 vCPUs (AMD EPYC).", "r²SCAN single point with independent-particle optics, 2 runs (20 atoms, 60 k-points): 66 s (1 k-point for the optics, 78 empty bands) and 16 min (110 empty bands) on 4 vCPUs (Intel Xeon).", "Together these used 1.8 vCPU-hours."]}}